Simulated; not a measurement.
{"fragment": "I2", "formula": "I2", "face": "TiSi(210)", "about": "Part of a network of reactions for the thermal atomic layer deposition of TiSi on itself. The slab was cut from the crystal at rev-vdW-DF2's lattice (a = 6.520, b = 3.632, c = 4.994 Å), and is 8.2 Å thick, with its lowest 56% of atoms held and Si outermost. In rev-vdW-DF2 it had the lowest surface energy of 38 endings of 9 low-index faces that aren't polar, each in its smallest cell, at chemical potentials midway between those of the film's equilibria with its two neighbouring solids. In rev-vdW-DF2's tests of this slab with Cl, CO and an adatom, a finer k-mesh than the energies' moved an energy of adsorption by up to 0.005 eV (0.3%), a wider cell (where the site was the same) by 0.006 eV (0.4%), and more held layers by 0.03 eV (1.6%), where the percentages are of those energies' mean size.", "method": "Plane-wave PAW DFT. rev-vdW-DF2 made the structures and vibrations, from starts that learned potentials proposed, and r²SCAN+rVV10, optB88-vdW and RPBE are single points on those structures. optB88-vdW is close kin to rev-vdW-DF2, so their agreement shows little, and RPBE has no dispersion, so it binds large fragments too weakly. A star marks what is adsorbed. Each fragment is alone in its cell on a clean face, where a film that grows is crowded and rough. Energies are electronic, with no zero-point energy unless they say so. The slab is Ti32Si32, with its lowest 36 atoms held, in a cell of 0.97 nm² by 25 Å, with a dipole correction. Its k-mesh is 2×2 shifted for structures and 3×3 shifted for energies, which are extrapolated from a Gaussian smearing of 0.2 eV. Each energy had a search for lower electronic states. rev-vdW-DF2's also tested for a magnet, and the other methods have spin only where it found one. Free molecules and solids were relaxed in rev-vdW-DF2 too, in cells and meshes of their own, and each method has one cutoff for them and the slab. Atoms count as bonded within 1.22 times the sum of their covalent radii plus 0.1 Å, and hollows of different stacking aren't told apart. Wavenumbers are with the slab held still, so by the reduced mass the stretch of a bond to one of its atoms is too low, by up to about half where that atom is much the lighter.", "search": "The learned potential PET-MAD relaxed 40 starts, which were made by docking it at random sites. Another learned potential relaxed 48 more starts. DFT relaxed 2 of the proposed structures.", "known_errors": ["Against 9 binding energies of H, O and small molecules on Ru, Rh and Ir, derived from measurements, the mean absolute error was 0.33 eV (29% of the mean size) in rev-vdW-DF2, 0.49 (43%) in r²SCAN+rVV10, 0.33 (29%) in optB88-vdW and 0.29 (25%) in RPBE. In rev-vdW-DF2, all of them were too strong. RPBE's error is mostly that of NH₃ and two alkanes, which it binds too weakly or not at all. In rev-vdW-DF2, 7 differences between them of over 0.2 eV (0.61 on average) were 25% off, and 100% had the right sign. So rev-vdW-DF2 missed our pass mark (0.2 eV and 25%, with differences under 50% off and 85% right in sign). Trends between faces are barely tested. No measured case had a halogen, a precursor or a large ligand, or was on Mo or a compound.", "A random 75 early fragments were searched again, about three times as hard and from another seed. In rev-vdW-DF2 that found a state over 0.1 eV lower (3% of a mean formation energy) in 6 of them, by at most 0.8 eV. The larger ones among them had had about 50 to 65 starts on PET-MAD, where later ones have 112."], "first_starts_that_became_something_else_on_PET-MAD": {"2 I*": 40}, "outcome": "No minimum was found in which it stays whole. In rev-vdW-DF2 the lowest of its starts relaxed to 2 I*.", "run_times": ["a search for a fragment's poses with the learned potential PET-MAD (66 atoms): 79 s on 16 vCPUs (AMD EPYC).", "relaxations with a learned potential, and not DFT (66 atoms): 7 s on one shared H100.", "rev-vdW-DF2 relaxation of a slab, 3 runs (64 to 66 atoms): 52 to 101 s each on 16 vCPUs (Intel Xeon).", "rev-vdW-DF2 single point on a slab, with a search for lower electronic states, 2 runs (64 atoms): 60 to 227 s each on 16 vCPUs (AMD EPYC, Intel Xeon).", "r²SCAN+rVV10 single point on a slab, with a search for lower electronic states (64 atoms): 346 s on 16 vCPUs (Intel Xeon).", "optB88-vdW single point on a slab, with a search for lower electronic states (64 atoms): 72 s on 16 vCPUs (Intel Xeon).", "RPBE single point on a slab, with a search for lower electronic states (64 atoms): 32 s on 16 vCPUs (Intel Xeon)."]}